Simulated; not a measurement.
{"formula": "SrLaCuSbO6", "space_group": "Pc", "property": "altermagnetism and spin splitting", "method": {"name": "r²SCAN+U (U = 3 eV on Cu)", "program": "dft", "known_error": "Its classing of a given order agreed with a second analysis for all 137 antiferromagnets in our tests, so it is as sure as the calculated order and structure."}, "notes": ["The values leave out spin–orbit coupling.", "The remaining notes are on the crystal's structure and ground state.", "In our tests on ten oxides and oxychlorides of divalent Cu, the gap in r²SCAN with a U missed measured ones by 0.4 eV on average, and was from 1.0 too narrow to 0.4 too wide.", "r²SCAN+U can choose the wrong magnetic order, or give one to a crystal that really has none."], "values": {"is_altermagnet": false, "largest_spin_moment_within_a_sphere_μB": 0.72, "best_other_order_less_best_altermagnet_meV_per_magnetic_atom": -9.4}, "structure": {"cell": {"a": 5.497, "b": 5.517, "c": 10.058, "beta": 122.47}, "sites": [["Sr", "2a", 0, 0.2229, 0], ["La", "2a", 0.4663, 0.2826, 0.4955], ["Cu", "2a", 0.2385, 0.2482, 0.7496], ["Sb", "2a", 0.7353, 0.2496, 0.2481], ["O", "2a", 0.0042, 0.4734, 0.7938], ["O", "2a", 0.0658, 0.0365, 0.2917], ["O", "2a", 0.4173, 0.4731, 0.2084], ["O", "2a", 0.4795, 0.0371, 0.7025], ["O", "2a", 0.5774, 0.268, 0.0216], ["O", "2a", 0.8768, 0.2387, 0.4739]], "relaxed_in": "r²SCAN+U (U = 3 eV on Cu)", "starting_structure": "a calculated one from the Materials Project"}, "ground_state": {"method": "r²SCAN+U", "program": "dft", "energy_above_hull_meV_per_atom": 22, "magnetic_order": "antiferromagnetic"}, "notes_on_the_results": {"notes": ["In the calculated order, spins are opposed in all of the Cu–Cu pairs at 5.50 Å and in all at 5.52 Å. The real crystal's pattern can be another.", "It isn't an altermagnet, since a translation takes one spin's atoms to the other's, which makes the two spins' bands the same at every k-point. Of the orders that were searched, the best altermagnet lies 9.4 meV per Cu higher. That compares the best order of each sort on the structure and k-points of the search's rougher runs, and so leaves out what each gains by relaxing."]}}